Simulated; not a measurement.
{"formula": "La3ScGa2", "space_group": "Ibam", "property": "a calculation that gave no result", "of": {"calculation": "the spins' linear response", "settings": {"transition": "Curie", "functional": "r2SCAN"}}, "method": {"name": "the spins' linear response, for the crystal as relaxed in r²SCAN", "program": "dft"}, "caution": "The crystal's structure or ground state is in some doubt; see the notes after the results.", "structure": {"cell": {"a": 6.616, "b": 16.095, "c": 6.526}, "sites": [["La", "4a", 0, 0, 0.25], ["La", "8j", 0.2407, 0.3185, 0], ["Sc", "4b", 0.5, 0, 0.25], ["Ga", "8j", 0.2259, 0.6232, 0]], "relaxed_in": "r²SCAN", "starting_structure": "a calculated one from the Alexandria database"}, "ground_state": {"method": "r²SCAN", "program": "dft", "energy_above_hull_meV_per_atom": 54, "magnetic_order": "ferromagnetic"}, "notes_on_the_results": {"notes": ["The calculation in r²SCAN gave no ordering temperature. The response couldn't be completed, as happens where a moment dies on the finer mesh or the state is unstable, so there are no values.", "The remaining notes are on the crystal's structure and ground state.", "DFT often gives a metal weak moments that the real one lacks, so this one's may not be real."]}, "run_times": {"this_calculation": ["r²SCAN single point (12 atoms, 48 k-points, spin-polarised, light settings): 27 s on 4 vCPUs (Intel Xeon).", "r²SCAN single point with exchange couplings, stopped by an error (12 atoms, 243 k-points, spin-polarised): 2.1 min on 16 vCPUs (AMD EPYC).", "Together these used 36 vCPU-minutes."]}}